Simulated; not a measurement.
{"property": "capture of carriers at a defect's level", "host": "bulk 2H-MoS₂", "formula": "MoS2", "space_group": "P6_3/mmc", "defect": "C on a site of S", "symbol": "C_S", "level": "(0/-1)", "series": ["Capture at the levels of C_S in bulk 2H-MoS₂", "Capture at the (0/-1) level of C_S in bulk 2H-MoS₂, alone and with a neighbouring defect", "Capture at the (0/-1) level of defects on a site of S in bulk 2H-MoS₂", "Capture at the (0/-1) level of C on an anion's site, in several hosts"], "method": "Every value is calculated by DFT, and not measured, in our plane-wave PAW DFT code. Each is under its method's name: the screened hybrid HSE06; DD-r²SCAN, which is r²SCAN with a share of 1/ε∞ = 0.084 of unscreened exact exchange; the middle-range hybrid HISS; or plain r²SCAN, whose gap is too narrow. The cell has 120 sites, on the measured lattice (Physical Review B 65, 0921051, 2002), with one mean-value k-point and smooth cutoffs centred on 390 eV (HSE06 and HISS) and 450 eV (DD-r²SCAN and r²SCAN). Each charge's start came from a search of many sites, shapes and spins in r²SCAN and HSE06, on an earlier build. HSE06 relaxed those starts. To find two states that a downhill path joins, one charge's structure is then given the other charge and relaxed. Each method relaxed both states at those spins, and followed each along the line through the minima, with closed shells kept unpolarised. Lower electronic states were searched for at both minima's structures, and not at the other points. The points take a looser SCF tolerance than the default, which moved a test's energy by under 0.2 meV. Where the carrier leaves its orbital on the defect, the difference of the two curves is extended as a straight line. Levels have Kumagai and Oba's correction (Phys. Rev. B 89, 195205), and count from that method's own band edges. The ions beyond the cell are added, as a second vibration that a point charge displaces, to the relaxation energies, Huang–Rhys factors, light, barriers and cross-sections. Cross-sections follow Alkauskas, Yan and Van de Walle (Phys. Rev. B 90, 075202), on each method's anharmonic curves. All take HSE06's electron–phonon coupling with the bands within 26 meV of the edge, uncorrected for the cell's charge, and a point charge's Sommerfeld factor at HSE06's harmonic mean mass. That analysis is by our own code. There is no spin–orbit coupling, dispersion term, vibrational entropy or narrowing of the gap by vibrations.", "lab_check": {"result": "This kind missed most of the marks that were set before it was compared with measurements. Only its levels passed. The figures are HSE06's, mostly for Si, Ge and GaN, and no gate oxide or silicon nitride was checked.", "levels": "Passed in HSE06 and DD-r²SCAN, and missed in the other two. 55 of 57 were found, and missed by 0.13 eV on average (10% of the gap), and by up to 0.67. DD-r²SCAN's missed by 0.13, HISS's by 0.18 and r²SCAN's by 0.28. Differences within a host missed by 0.14 eV, which is 90% of their mean size, though those over 0.2 eV had the right sign in 93% of pairs. The only three in oxides (Ga₂O₃ and ZnO) were all about 0.4 eV too shallow (34 to 71% of their depth). HSE06's gaps of GaN and AlN are 8% too narrow, and the other hybrids' 5 to 16% too wide. Oxides' gaps may be further off.", "relaxation_energies": "Missed. 20 were too large by 0.17 eV on average (53% of the measured mean), as an offset and not a factor, and the other hybrids' were larger still. In GaN about 0.07 eV of that comes from how the measured ones are defined. Changes within a host were good to 28%, and those over 0.1 eV had the right sign in 96% of pairs. Ten phonon energies were 37% too low, largely as they leave out the ions beyond the cell.", "light": "Missed. All 16 energies were too low, by 0.45 eV on average (17%; DD-r²SCAN's missed by 12% and HISS's by 11%) and by up to 1.3 in ZnO, though changes over 0.2 eV within a host all had the right sign. Ten widths in GaN were within 11% on average, but their order was unreliable.", "cross_sections": "Missed badly. 30 of 44 got a value. The 16 that release under three times their relaxation energy were off by a median factor of 10, and by up to 10⁵. The other 14 were off by a median factor of about 6,000, and by up to 10¹⁰ or more, nearly all too low, as were all 7 at attractive centres.", "barriers": "Missed. The cross-sections' own had a value for only 11, which missed by 0.02 eV on average, or as much as their size. Of the 16 classical barriers on the curves, 8 were under 0.1 eV, and the rest were 0.12 to 2.3 eV. So a high barrier or a small cross-section here doesn't show that the real capture is slow."}, "known_error": "A random sample, of 69 levels of 25 defects, was repeated in HSE06 in a cell about twice as large, at one k-point. In gaps over 2 eV the levels moved by 0.3% of the gap on average, the relaxation energies by 1.5% of their mean and the barriers by 5% of theirs. In narrower gaps those were 1.3%, 7% and 27%, the last mostly in a few cases. Cross-sections typically moved under twofold, but at worst by over 10⁵ (in Ge). By the later, fuller set of those repeats, about one in nine distances between the minima, and one in seven Huang–Rhys factors, moved by 10% or more. Searching 26 crossings in all coordinates changed their barriers by about 20% of their mean, and lowered 5 by over 0.1 eV. In a small cell, VASP's HSE06 repeated 172 sums of the two relaxation energies to 0.3% of their mean in the wider gaps, and to 0.5% in the narrower. In one more it ended in another electronic state, and was 55% higher. A barrier that rests on an extended curve is rough. Searching 61 defects again, with three times the random moves, found a lower state at 7 of their 183 stable charges (4%).", "definitions": "Q is the mass-weighted distance along the straight line from the higher charge's minimum (x = 0) to the lower's (x = 1). A charge's relaxation energy is its energy at the other's structure above its own minimum. Its phonon energy is from the cell's curvature along Q about that minimum, and its Huang–Rhys factor counts the phonons in its relaxation. A barrier on the curves is the least classical energy at which the two states meet, with the carrier at its band's edge. Tunnelling or a crossing off the line can make a real activation energy far lower, and a repulsive centre's field adds to it. Marcus's is (released − λ)²/4λ, for the mean relaxation energy λ, where the two are within twofold. A capture is inverted if it releases more than the final charge's relaxation energy. Light's energies are vertical ones, between the level and that band's edge. They're given where they lie in the gap and both charges keep the carrier on the defect, and don't show that it glows. A width is at half height, for a Gaussian. It takes one vibration along the line for all those in the cell, and so is narrower than they would give wherever soft and stiff ones both take part. A cross-section is for direct capture by many phonons alone, into one final structure, and is the coefficient over √(3kT/m), with the density-of-states mass. It leaves out capture through excited or hydrogen-like states, other vibrations, Auger capture and light, so a real one can be far larger. The carrier is taken to be in its band, though many oxides trap holes by themselves. A host's atom between the sites, with an empty site beside it, has sometimes just swung aside by about 1 Å, with its bonds whole. A small v is a vacancy.", "band_gap_eV": {"HSE06": 1.34, "DD-r²SCAN": 1.37, "HISS": 1.33, "r²SCAN": 0.99}, "level_above_valence_band_eV": {"HSE06": 0.59, "DD-r²SCAN": 0.53, "HISS": 0.6, "r²SCAN": 0.38}, "distance_between_the_minima_u½Å": {"HSE06": 1.18, "DD-r²SCAN": 0.89, "HISS": 1.85, "r²SCAN": 0.77}, "longest_move_of_an_atom_Å": {"HSE06": 0.17, "DD-r²SCAN": 0.14, "HISS": 0.25, "r²SCAN": 0.12}, "states": [{"charge": 0, "net_spin_μB": 0, "structure_in_HSE06": "One C lies 0.75 Å from a 3-fold site of S, with 3 Mo at 2.01 Å and 1 S at 2.43 Å.", "relaxation_energy_eV": {"HSE06": 0.13, "DD-r²SCAN": 0.1, "HISS": 0.18, "r²SCAN": 0.08}, "phonon_energy_meV": {"HSE06": 24, "DD-r²SCAN": 31, "HISS": 16, "r²SCAN": 32}, "Huang_Rhys_factor": {"HSE06": 5.2, "DD-r²SCAN": 3.3, "HISS": 11.0, "r²SCAN": 2.4}}, {"charge": -1, "net_spin_μB": 1, "structure_in_HSE06": "One C lies 0.58 Å from a 3-fold site of S, with 3 Mo at 2.04 Å and 1 S at 2.64 Å.", "relaxation_energy_eV": {"HSE06": 0.21, "DD-r²SCAN": 0.14, "HISS": 0.48, "r²SCAN": 0.1}, "phonon_energy_meV": {"HSE06": 36, "DD-r²SCAN": 39, "HISS": 35, "r²SCAN": 37}, "Huang_Rhys_factor": {"HSE06": 5.8, "DD-r²SCAN": 3.6, "HISS": 13.0, "r²SCAN": 2.6}}], "electron_capture": {"reaction": "C_S(0) + e⁻ → C_S(-1)", "centre": "neutral", "energy_released_eV": {"HSE06": 0.74, "DD-r²SCAN": 0.83, "HISS": 0.73, "r²SCAN": 0.61}, "barrier_rests_on_an_extended_curve_in": "DD-r²SCAN, HISS and r²SCAN", "barrier_on_the_curves_eV": {"HSE06": 0.1, "DD-r²SCAN": 0.31, "HISS": 0.01, "r²SCAN": 0.31}, "Marcus's_barrier_eV": {"HSE06": 0.49, "DD-r²SCAN": 1.06, "r²SCAN": 0.78}, "emitted_light_eV": {"HSE06": 0.53, "DD-r²SCAN": 0.7, "HISS": 0.25, "r²SCAN": 0.51}, "its_width_at_0_K_eV": {"HSE06": 0.24, "DD-r²SCAN": 0.18, "r²SCAN": 0.15}, "absorbed_light_that_frees_the_carrier_eV": {"HSE06": 0.87, "DD-r²SCAN": 0.94, "HISS": 0.91, "r²SCAN": 0.69}, "doubts_on_the_cross_section": "In HSE06 the capture releases over three times its relaxation energy, where one vibration gives far too little, and other routes usually take over. The coupling along the line is very weak, as it is where symmetry forbids it, so other vibrations, or a band just past the edge, may carry the capture.", "direct_multiphonon_cross_section_at_300_K_cm²": {"HSE06": 3.9e-18, "DD-r²SCAN": 8.4e-21, "HISS": 6.1e-17, "r²SCAN": 2e-20}, "its_range_among_the_hybrids_in_decades": 3.9, "in_HSE06": {"coupling_eV_per_u½Å": 0.0021, "coupling_taken_at": "C_S(-1)", "Sommerfeld_factor_at_300_K": 1.0, "coefficient_at_300_K_cm³_per_s": 3.4e-11, "cross_section_cm²": {"150 K": 7.3e-19, "450 K": 7.8e-18}, "its_activation_energy_near_300_K_eV": 0.05}}, "hole_capture": {"reaction": "C_S(-1) + h⁺ → C_S(0)", "centre": "attractive", "energy_released_eV": {"HSE06": 0.59, "DD-r²SCAN": 0.53, "HISS": 0.6, "r²SCAN": 0.38}, "barrier_rests_on_an_extended_curve_in": "DD-r²SCAN", "barrier_on_the_curves_eV": {"HSE06": 1.32, "DD-r²SCAN": 1.14, "HISS": 0.87, "r²SCAN": 0.64}, "Marcus's_barrier_eV": {"HSE06": 0.27, "DD-r²SCAN": 0.35, "r²SCAN": 0.25}, "emitted_light_eV": {"HSE06": 0.47, "DD-r²SCAN": 0.43, "HISS": 0.42, "r²SCAN": 0.3}, "its_width_at_0_K_eV": {"HSE06": 0.13, "DD-r²SCAN": 0.13, "HISS": 0.14, "r²SCAN": 0.11}, "absorbed_light_that_frees_the_carrier_eV": {"HSE06": 0.81, "DD-r²SCAN": 0.67, "HISS": 1.07, "r²SCAN": 0.48}, "doubts_on_the_cross_section": "In HSE06 the capture releases over three times its relaxation energy, where one vibration gives far too little, and other routes usually take over. An attractive centre often captures much faster through its hydrogen-like states.", "direct_multiphonon_cross_section_at_300_K_cm²": {"HSE06": 2.2e-18, "DD-r²SCAN": 1.4e-17, "HISS": 7.1e-17, "r²SCAN": 1.2e-15}, "its_range_among_the_hybrids_in_decades": 1.5, "in_HSE06": {"coupling_eV_per_u½Å": 0.13, "coupling_taken_at": "C_S(0)", "Sommerfeld_factor_at_300_K": 11.0, "coefficient_at_300_K_cm³_per_s": 3.1e-11, "cross_section_cm²": {"150 K": 5.9e-19, "450 K": 9.5e-18}, "its_activation_energy_near_300_K_eV": 0.08}}, "agreement_between_methods": {"the_level_lies": {"in the gap's lower half": "HSE06, DD-r²SCAN, HISS and r²SCAN"}, "the_lower_barrier_on_the_curves_is": {"the electron's": "HSE06, DD-r²SCAN, HISS and r²SCAN"}, "the_electron's_capture_is": {"inverted": "HSE06, DD-r²SCAN, HISS and r²SCAN"}, "the_hole's_capture_is": {"inverted": "HSE06, DD-r²SCAN, HISS and r²SCAN"}, "range_of_λ_among_the_hybrids_as_percent_of_its_mean": 101}, "atoms_in_HSE06": {"orbital_that_takes_the_carrier": "By Löwdin's projections at x = 0.5 and one k-point, which can make like atoms differ, it has 34% on C1 (mostly p) and 6% on S1 (mostly p), and 7% on the half of the atoms that is furthest from the defect.", "bonds_and_near_distances_that_change_most_Å_from_0_to_-1": ["Mo1–C1 2.010 → 2.039", "Mo3–C1 2.011 → 2.039", "Mo2–C1 2.010 → 2.039", "Mo1–S1 2.418 → 2.405", "Mo3–S1 2.418 → 2.405", "Mo2–S1 2.418 → 2.405"], "columns": "atom | place at x = 0, in Å from the defect's middle | move to x = 1, in Å | moments at x = 0 and 1, in μB | Bader charges likewise", "nearest_atoms": ["C1 | 0.00 0.00 0.00 | 0.00 0.00 0.17 | 0.00 0.47 | -0.88 -0.93", "Mo1 | -1.58 -0.91 -0.85 | 0.04 0.03 0.01 | 0.00 -0.02 | 1.37 1.37", "Mo2 | 1.58 -0.91 -0.85 | -0.04 0.03 0.01 | 0.00 -0.02 | 1.37 1.37", "Mo3 | 0.00 1.82 -0.85 | 0.00 -0.05 0.01 | 0.00 -0.02 | 1.37 1.37", "S1 | 0.00 0.00 -2.43 | 0.00 0.00 -0.03 | 0.00 0.06 | -0.56 -0.64"]}, "curves_in_HSE06": {"columns": "x | Q in u½Å | the cell's energy in eV above its own minimum, of C_S(0) | of C_S(-1). Brackets mark a point that the curve leaves out, as one charge's electrons are changing their state there or before it, and a dash one that wasn't obtained.", "points": ["-4.36 | -5.16 | 2.713 | –", "-3.79 | -4.49 | 1.627 | –", "-2.82 | -3.35 | 0.672 | (1.400)", "-1.12 | -1.33 | 0.102 | 0.859", "0.00 | 0.00 | 0.000 | 0.209", "0.25 | 0.30 | 0.007 | 0.120", "0.50 | 0.59 | 0.028 | 0.054", "0.75 | 0.89 | 0.067 | 0.014", "1.00 | 1.18 | 0.125 | 0.000", "1.80 | 2.14 | 0.466 | 0.147", "2.62 | 3.10 | 1.080 | 0.606", "3.45 | 4.08 | 1.990 | 1.398", "4.33 | 5.13 | (3.251) | 2.586"]}, "host_crystal": {"primitive_cell_Å": ["3.1690 0.0000 0.0000", "-1.5845 2.7444 0.0000", "0.0000 0.0000 12.3240"], "supercell_matrix": [[4, 0, 0], [0, -1, -1], [3, 5, 0]], "nearest_image_Å": 12.7, "means_over_directions_in_r²SCAN": {"optical_permittivity": 11.87, "static_permittivity": 12.0, "mean_longitudinal_optical_phonon_meV": 49}, "masses_of_one_band_and_valley_in_HSE06": {"electron": {"density_of_states": 1.8, "harmonic_mean": 0.58}, "hole": {"density_of_states": 0.68, "harmonic_mean": 0.67}}}, "run_times": ["HSE06 relaxation and search for lower electronic states in our DFT code, 3 runs (120 atoms): 25 to 28 s each on one H100.", "HSE06 in our DFT code: both charges' relaxations, the points of both curves, and the searches for lower electronic states (120 atoms): 136 s on one H100.", "HSE06 relaxation of the perfect supercell, and band edges in the primitive cell, in our DFT code (120 atoms): 14 s on one H100.", "HSE06 electron–phonon couplings with the band edges in our DFT code (120 atoms): 104 s on one H100.", "DD-r²SCAN in our DFT code: both charges' relaxations, the points of both curves, and the searches for lower electronic states (120 atoms): 166 s on one H100.", "DD-r²SCAN relaxation of the perfect supercell, and band edges in the primitive cell, in our DFT code (120 atoms): 14 s on one H200.", "HISS in our DFT code: both charges' relaxations, the points of both curves, and the searches for lower electronic states (120 atoms): 209 s on one H100.", "HISS relaxation of the perfect supercell, and band edges in the primitive cell, in our DFT code (120 atoms): 29 s on one H100.", "r²SCAN in our DFT code: both charges' relaxations, the points of both curves, and the searches for lower electronic states (120 atoms): 805 s on 32 vCPUs (AMD EPYC 9755).", "r²SCAN relaxation of the perfect supercell, and band edges in the primitive cell, in our DFT code (120 atoms): 13 s on 32 vCPUs (AMD EPYC)."]}